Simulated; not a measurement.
{"formula": "Y3Au7Ge4", "space_group": "C2/m", "property": "Mössbauer parameters", "of": {"nucleus": "197Au"}, "method": {"name": "r²SCAN", "program": "dft", "known_error": "Those of linear gold(I) were 11 to 38% too small, and those of square-planar gold(III) up to 1.9 mm/s off, most of all where the measured one is near zero."}, "notes": ["Spin–orbit coupling is left out, which can move the gradients at and beside Au. In our tests it moved some heavy elements' by next to nothing, and Bi's in Bi₂Se₃ by over half.", "The line was fitted to shifts from −1.47 to +2.45 mm/s, so one outside that range may be further off."], "caution": "Some of these results are doubtful; see the notes after them.", "values": {"sites": {"Au1": {"isomer_shift_mm_per_s": null, "quadrupole_splitting_mm_per_s": 0.83, "Vzz_1e21_V_per_m2": 7.69, "asymmetry": 0.31, "Vzz_axis": "at 61° to its shortest bond (to Ge)"}, "Au2": {"isomer_shift_mm_per_s": null, "quadrupole_splitting_mm_per_s": 1.37, "Vzz_1e21_V_per_m2": 12.3, "asymmetry": 0.58, "Vzz_axis": "at 75° to its shortest bond (to Ge)"}, "Au3": {"isomer_shift_mm_per_s": null, "quadrupole_splitting_mm_per_s": -0.75, "Vzz_1e21_V_per_m2": -6.67, "asymmetry": 0.64, "Vzz_axis": "at 31° to its shortest bond (to Ge)"}, "Au4": {"isomer_shift_mm_per_s": null, "quadrupole_splitting_mm_per_s": 0.35, "Vzz_1e21_V_per_m2": 3.22, "asymmetry": 0.3, "Vzz_axis": "at 45° to its shortest bond (to Ge)"}}}, "structure": {"cell": {"a": 16.07, "b": 4.339, "c": 9.74, "beta": 126.42}, "sites": [["Y", "2a", 0, 0, 0], ["Y", "4i", 0.3103, 0, 0.3116], ["Au", "2c", 0, 0, 0.5], ["Au", "4i", 0.1482, 0, 0.4111], ["Au", "4i", 0.3293, 0, 0.9668], ["Au", "4i", 0.4943, 0, 0.6926], ["Ge", "4i", 0.1286, 0, 0.8473], ["Ge", "4i", 0.3345, 0, 0.714]], "relaxed_in": "r²SCAN", "starting_structure": "a calculated one from the Alexandria database"}, "ground_state": {"method": "r²SCAN", "program": "dft", "energy_above_hull_meV_per_atom": 33, "magnetic_order": "none"}, "notes_on_the_results": {"notes": ["The parameters are for atoms at rest. Velocities are for the γ ray of 77.3 keV. The splitting has the sign of eQVzz, for the ground level's tabulated quadrupole moment Q of +547 mb (Stone, IAEA, INDC(NDS)-0833, 2021). A site's number counts its element's sites in the structure's order.", "At Au1 the isomer shift comes out as +1.29 mm/s.", "At Au2 the isomer shift comes out as +2.29 mm/s.", "At Au3 the isomer shift comes out as +3.02 mm/s.", "At Au3, a coarser mesh of k-points changes the quadrupole splitting by 0.04 mm/s.", "At Au4 the isomer shift comes out as +1.14 mm/s.", "At Au4, a coarser mesh of k-points changes the quadrupole splitting by 0.02 mm/s.", "By Löwdin's projections in the DFT code, Au1's d orbitals hold 9.65 electrons, and dxy + dx²−y² − (dxz + dyz)/2 − dz² is −0.01, with z along the axis of Vzz; Au2's d orbitals hold 9.61 electrons, and dxy + dx²−y² − (dxz + dyz)/2 − dz² is −0.05, with z along the axis of Vzz; Au3's d orbitals hold 9.58 electrons, and dxy + dx²−y² − (dxz + dyz)/2 − dz² is +0.02, with z along the axis of Vzz. These counts move charge from anions to cations, so they compare only between sites with like neighbours, and to about 0.03 electron. A positive imbalance makes Vzz more positive, but uneven p orbitals, which aren't counted, often outweigh it.", "The isomer shift is against a source in Pt, from the density at the nucleus by a straight line that is fitted to the measured shifts of 12 sites. It misses those by nearly a fifth of their range, so the shift isn't given as a value."]}, "run_times": {"this_property": ["r²SCAN single point with electric field gradients (14 atoms, 675 k-points): 86 s on 16 vCPUs (Intel Xeon).", "r²SCAN single point with electric field gradients on a coarser k-mesh as a check (14 atoms, 324 k-points): 41 s on 4 vCPUs (Intel Xeon).", "r²SCAN single point (14 atoms, 324 k-points): 43 s on 16 vCPUs (Intel Xeon).", "Together these used 37 vCPU-minutes."]}}